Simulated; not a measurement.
{"formula": "LaRhCuP2", "space_group": "I-4m2", "property": "optical response and colour of a metal", "method": {"name": "r²SCAN", "program": "dft", "known_error": "In our tests on 21 metals, its reflectance near 633 nm missed the measured one by 4 percentage points in the median, but by 19 to 28 in copper, TiN and AuAl₂, and in an earlier test by 38 in VN."}, "notes": ["The spectrum is that of independent particles, without local fields or spin–orbit coupling. The free electrons' damping isn't calculated, but taken as 0.1 eV. The transitions between bands are smeared by 0.1 eV, and their lifetimes, which would smooth peaks and dips, are left out.", "A reflectance is a flat surface's at normal incidence, and the colour is that of its mirror reflection in daylight. They and ε are means over polarisations. The film is free-standing and has that mean ε, and the sunlight is AM1.5G. The sphere is far smaller than the wavelength, and a value for a range is a mean over photon energy.", "r²SCAN puts the filled d bands of Cu too high, so any transitions from them begin too low, in a true metal by some tenths of an eV. r²SCAN misplaces the f levels of La, so the transitions from or to them are unreliable.", "The lowest plasmon is taken as the first energy at which ε₁ rises through zero with an ε₂ under 2, or under 5 if that zero is sharp. The strongest peak of energy loss can lie far higher. Over 8 eV ε₁ often grazes zero, so the plasmon can be many eV wide, and another zero could have counted. Its energy hasn't been tested against measurement."], "values": {"unscreened_plasma_energy_of_free_electrons_eV": 3.81, "least_unscreened_plasma_energy_over_polarisations_eV": 3.62, "polarisation_of_plasmon_and_onset": "along c", "lowest_plasmon_eV": 15.92, "interband_onset_eV": 0.37, "reflectance_percent": {"450 nm": 44, "550 nm": 51, "633 nm": 52, "650 nm": 52}, "permittivity_at_633_nm": {"ε1": 1.1, "ε2": 17}, "interband_ε2": {"0.5 eV": 5.6, "0.75 eV": 27, "1 eV": 38, "1.25 eV": 25, "1.5 eV": 26, "2 eV": 16, "3 eV": 11, "5 eV": 9.3}, "colour_CIELAB": {"L*": 76, "a*": 0, "b*": 7, "C*": 7}, "sunlight_absorbed_by_an_opaque_piece_percent": 48, "daylight_through_a_10_nm_film_percent": 29, "width_of_hyperbolic_range_eV": 0.0, "absorption_of_a_small_sphere_in_water_um2_per_um3": {"400 to 700 nm": 17, "700 to 1350 nm": 5.1}, "mean_interband_ε2_from_800_to_2500_nm": 26}, "structure": {"cell": {"a": 4.078, "c": 9.99}, "sites": [["La", "2a", 0, 0, 0], ["Rh", "2c", 0, 0.5, 0.25], ["Cu", "2d", 0, 0.5, 0.75], ["P", "4e", 0, 0, 0.378]], "relaxed_in": "r²SCAN", "starting_structure": "a calculated one from the Alexandria database"}, "ground_state": {"method": "r²SCAN", "program": "dft", "energy_above_hull_meV_per_atom": 60, "magnetic_order": "none"}, "notes_on_the_results": {"notes": ["The free electrons' plasma energy is 3.81 eV (3.6 across c and 4.2 along c). The plasmon is given for light polarised along c, where the crystal conducts best. That polarisation's ε₁ first rises through zero at 0.55 eV, but with an ε₂ of 15 that is too damped to count as a plasmon. The lowest zero that is sharp, or has little loss, is the plasmon at 15.92 eV.", "Up to 8 eV, the mean ε₂ of the transitions between bands has a local peak of 40 at 1.0 eV. For light polarised along c, the ε₂ of the transitions between bands first reaches 1 at 0.37 eV. A clear window, in which it stays under 1 just above the plasmon, is looked for only where the plasmon lies under 5 eV.", "At 633 nm, by axis, ε is 5.9 + 16i across c and −8.5 + 17i along c. Depending on the polarisation, it reflects 46% across c and 63% along c, a contrast of 17 points.", "The absorption of a small sphere of it in water has no strong, clear peak between 0.5 and 5 eV, but rises to 40 μm² per μm³ by 5 eV. The sphere's plasmon needs ε₁ near −3.5 and a small ε₂.", "From 1.47 eV to 3.22 eV, ε₁ is negative for one polarisation and positive for another, and that is the widest of several such stretches. But to count as hyperbolic it has to be larger in size than ε₂ in both, and no such range is 0.05 eV wide. Within that stretch it comes nearest at 2.00 eV, where ε is 6.0 + 17i across c and −7.0 + 16i along c."]}, "run_times": {"this_property": ["r²SCAN single point with independent-particle optics (5 atoms, 864 k-points, 72 bands, k·p interpolation between the k-points): 50 s on 4 vCPUs (AMD EPYC)."]}}